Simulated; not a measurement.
{"material": "amorphous SiO₂/largely crystalline HfO₂ with an oxide layer of 75% Ge and 25% Al", "family": "dipole layers between amorphous silica and largely crystalline hafnia", "design": {"dopant": "Ge", "codopant": "Al", "share": 25}, "added_cations_1e14_per_cm2": {"Al": 1.81, "Ge": 5.44}, "method": "Learned potentials made this structure. NEP89 quenched the two films, and PET-MAD relaxed them, and then, with every mass set to 25 u, melted the middle of the stack at 5000 K, held it at 3200 K for 4.5 ps, cooled it to 1400 K in 9 ps and then to 100 K, and relaxed it. r²SCAN at 500 eV (PAW, Γ point, dipole correction) then relaxed it for up to 12 steps, towards 0.12 eV/Å. Atoms tagged 0 stayed where the potentials put them, and those tagged 2 moved as one body. The undoped stacks' and crystalline oxides' values were calculated beforehand in the DFT code, with the same PAW files. A threshold shift is the vacuum step of a blank, which is the same stack with a layer of HfO₂, less this stack's.", "check_against_measurements": "This method missed its check: for six elements, differences between mean shifts were 0.32 V off, where 0.25 was allowed and predicting no change gives 0.44. That supports a large change's direction, and not its size. The other quantities are unchecked. Measured with Al alone, in other stacks: +40 mV for each 10¹⁴/cm² (Suarez-Segovia et al., IEEE Electron Device Letters), and +0.12 V for 0.56 nm of its oxide (Zheng et al., IEEE Transactions on Electron Devices, 2022). No measured shift was compared for Ge.", "limits": "There is no silicon channel, gate metal or fixed charge, and the layer was put at the interface by hand. The potentials have no explicit long-range electrostatics. PET-MAD's energies favour large dipoles more than r²SCAN's do, so it probably exaggerates differences between layers. The slab's free faces can set its gap. The melt's height is fixed by an assumed volume for each oxide, which the added thickness mostly repeats.", "note": "This is one small glass. Its step scatters from glass to glass by 0.6 to 1.2 V, depending on the layer, so only the mean of many is a prediction. A state's shares are as the DFT code divides it among the atoms, and another division would give other shares.", "zero_of_the_shifts": "The blank only adds HfO₂ to HfO₂, which should shift nothing, yet its vacuum step lies 0.26 ± 0.05 V from that of the stack with no layer, for an unknown cause. So the zero of these shifts is unsure by about that much, and those from the blank were mostly more negative than the measured ones.", "threshold_shift_of_all_cells_V": {"mean": 0.017, "standard_error": 0.077, "cells": 126, "mean_from_the_stack_with_no_layer": 0.277}, "r2SCAN": {"vacuum_step_hafnia_less_silica_eV": -0.262, "slab_gap_eV": 3.387, "highest_filled_state_shares": {"O": 0.96, "Si": 0.0, "Hf": 0.04, "Ge": 0.0, "Al": 0.0}, "lowest_empty_state_shares": {"O": 0.56, "Si": 0.02, "Hf": 0.18, "Ge": 0.22, "Al": 0.01}, "threshold_shift_V": -1.308, "largest_force_left_eV_per_angstrom": 0.193, "dopants": {"Al": {"effective_coordination_number": 4.0, "oxygen_bond_angstrom": 1.787, "share_of_its_oxygens_on_Si": 0.25, "share_of_its_oxygens_on_Hf": 0.5}, "Ge": {"effective_coordination_number": 4.22, "oxygen_bond_angstrom": 1.774, "share_of_its_oxygens_on_Si": 0.05, "share_of_its_oxygens_on_Hf": 0.58}}, "Si_O_Si_bridges": 47, "oxygens_on_one_Si": 2, "O_O_bonds": 0}, "structure_from_the_learned_potentials": {"cell_angstrom": [10.5, 10.5, 29.0], "elements": "O Si Si O O Si Si O O Si O O O O O O Si Si O O O O O Si O O O O O Si O O Si Si Si O O O O O Si O Si O O Si O Si O O O O O O Si Si Si O Si O Si O O O O O Si Si Si O O O O O O O Hf O O Hf Hf O Hf O Hf O O Hf O O O Hf O O Hf O Hf O O Hf O O O O Hf O O O Hf Hf O O O Hf O Hf O Hf O O O Hf O Hf O Hf O O O Hf O O Hf O O Hf O Hf O O O Hf O O O O O O O O O O Ge O O Al O O Ge Ge O Ge Al O Ge Ge O", "tags": "01110110100100100000110011110000010110001101001101000110001101001101100012212112121121211212222111121122221221122221211121122112121112212211212211111111111111111111111", "positions_angstrom": [[3.617, 1.126, 7.34], [0.262, 0.794, 11.507], [7.862, 0.781, 11.76], [7.941, 0.86, 10.142], [2.63, 7.328, 5.513], [7.038, 5.666, 11.513], [3.103, 1.522, 11.438], [6.095, 4.151, 5.75], [7.154, 6.997, 12.621], [1.507, 3.139, 6.136], [9.418, 0.23, 5.967], [2.02, 8.466, 9.852], [2.141, 4.634, 5.897], [0.182, 6.115, 5.959], [6.086, 2.91, 10.117], [10.441, 2.784, 5.804], [6.279, 2.517, 5.94], [1.749, 6.162, 6.289], [7.219, 9.412, 6.819], [8.988, 1.961, 7.89], [3.61, 0.055, 11.827], [0.713, 10.277, 14.254], [2.459, 2.173, 5.239], [8.832, 9.543, 6.92], [6.405, 4.369, 12.228], [4.652, 8.331, 10.993], [8.533, 7.996, 10.683], [2.38, 8.235, 12.366], [9.32, 8.074, 6.523], [2.61, 7.685, 8.609], [4.846, 8.746, 6.28], [6.202, 2.205, 7.539], [6.778, 5.261, 6.741], [8.138, 8.353, 12.221], [9.443, 6.507, 6.895], [10.499, 1.26, 9.969], [6.738, 1.776, 12.348], [1.699, 2.822, 7.731], [9.465, 6.393, 8.526], [7.808, 2.2, 5.489], [1.221, 8.303, 11.224], [6.017, 6.178, 10.402], [3.26, 8.761, 6.056], [0.304, 6.965, 10.933], [5.09, 1.649, 5.224], [9.194, 1.832, 6.265], [2.936, 1.641, 9.839], [3.837, 9.0, 12.192], [9.324, 9.931, 8.418], [8.534, 5.474, 10.886], [3.969, 6.852, 8.922], [2.619, 8.9, 7.534], [6.53, 4.688, 8.24], [0.389, 9.666, 11.474], [5.803, 2.933, 11.7], [3.077, 2.262, 8.367], [6.088, 8.315, 7.186], [6.265, 6.781, 6.696], [9.388, 6.682, 10.148], [1.573, 1.601, 12.043], [3.602, 1.123, 5.709], [4.217, 2.617, 11.966], [8.343, 5.433, 6.396], [1.749, 6.509, 7.897], [7.415, 9.779, 12.218], [9.286, 8.361, 13.37], [5.746, 3.326, 8.617], [9.185, 0.901, 9.095], [5.174, 7.409, 9.826], [5.972, 8.356, 8.819], [3.092, 10.142, 5.206], [4.138, 3.494, 8.467], [4.488, 6.366, 13.549], [0.225, 7.867, 21.77], [0.274, 9.618, 23.725], [9.91, 8.586, 19.052], [1.64, 9.617, 22.25], [7.474, 9.6, 20.174], [9.74, 3.597, 18.743], [6.889, 2.61, 22.269], [1.209, 7.856, 19.294], [5.477, 0.865, 21.78], [6.046, 4.7, 16.673], [0.937, 6.226, 17.823], [9.48, 4.361, 23.361], [2.385, 8.543, 17.851], [8.332, 9.614, 23.79], [7.908, 4.394, 19.432], [1.11, 3.607, 17.249], [8.0, 4.36, 21.982], [3.893, 7.059, 19.674], [6.889, 6.111, 22.268], [3.075, 9.615, 23.785], [8.334, 6.114, 23.79], [1.64, 2.616, 22.248], [5.159, 2.834, 16.46], [8.296, 7.635, 19.674], [3.268, 10.093, 15.369], [9.997, 5.084, 15.685], [6.892, 9.612, 22.264], [1.762, 9.752, 20.08], [3.452, 1.428, 17.952], [5.519, 2.61, 23.741], [5.473, 4.36, 21.782], [1.638, 6.117, 22.25], [2.755, 7.867, 21.966], [9.252, 5.914, 19.722], [8.003, 7.862, 21.977], [9.479, 7.863, 23.36], [4.717, 5.246, 19.65], [5.837, 0.222, 15.822], [5.474, 7.856, 21.782], [8.333, 2.61, 23.794], [9.481, 0.864, 23.359], [5.519, 6.108, 23.741], [1.724, 0.844, 18.953], [0.223, 4.365, 21.769], [5.484, 1.171, 17.496], [7.63, 0.705, 17.878], [6.743, 6.039, 20.141], [0.276, 2.616, 23.726], [1.1, 4.413, 19.251], [1.56, 2.51, 20.013], [4.222, 4.364, 23.362], [5.518, 9.612, 23.731], [4.244, 7.946, 17.98], [10.21, 7.909, 15.96], [2.757, 0.864, 21.964], [9.333, 2.331, 16.13], [4.222, 7.863, 23.362], [5.424, 9.578, 17.976], [8.96, 10.116, 15.882], [8.45, 0.756, 19.876], [2.753, 4.369, 21.966], [0.275, 6.114, 23.727], [3.048, 3.275, 16.768], [0.228, 0.87, 21.768], [4.223, 0.863, 23.361], [3.149, 4.28, 18.71], [5.965, 3.889, 18.778], [8.006, 0.863, 21.974], [7.203, 9.263, 16.779], [3.076, 2.615, 23.777], [3.076, 6.117, 23.782], [0.976, 0.506, 16.863], [4.252, 7.736, 15.859], [1.548, 6.09, 20.214], [1.776, 6.545, 14.868], [6.598, 5.638, 15.104], [10.1, 0.867, 18.715], [9.371, 1.099, 12.327], [7.5, 7.732, 17.878], [9.699, 3.868, 16.929], [3.79, 4.903, 15.872], [5.193, 6.108, 17.786], [4.821, 9.394, 15.073], [4.833, 8.942, 13.42], [2.35, 2.233, 15.186], [1.914, 0.575, 15.314], [3.503, 6.372, 14.953], [7.592, 2.487, 20.182], [0.565, 6.388, 16.132], [6.064, 6.976, 14.159], [6.604, 8.418, 15.1], [10.024, 9.12, 14.759], [9.67, 0.876, 16.978], [7.972, 4.438, 17.328]]}, "structure_after_r2SCAN": {"cell_angstrom": [10.5, 10.5, 29.0], "elements": "O Si Si O O Si Si O O Si O O O O O O Si Si O O O O O Si O O O O O Si O O Si Si Si O O O O O Si O Si O O Si O Si O O O O O O Si Si Si O Si O Si O O O O O Si Si Si O O O O O O O Hf O O Hf Hf O Hf O Hf O O Hf O O O Hf O O Hf O Hf O O Hf O O O O Hf O O O Hf Hf O O O Hf O Hf O Hf O O O Hf O Hf O Hf O O O Hf O O Hf O O Hf O Hf O O O Hf O O O O O O O O O O Ge O O Al O O Ge Ge O Ge Al O Ge Ge O", "tags": "01110110100100100000110011110000010110001101001101000110001101001101100012212112121121211212222111121122221221122221211121122112121112212211212211111111111111111111111", "positions_angstrom": [[3.617, 1.126, 7.34], [0.241, 0.719, 11.524], [7.853, 0.679, 11.775], [7.93, 0.799, 10.153], [2.63, 7.328, 5.513], [7.029, 5.583, 11.49], [3.091, 1.435, 11.422], [6.095, 4.151, 5.75], [7.136, 6.82, 12.687], [1.507, 3.139, 6.136], [9.418, 0.23, 5.967], [1.993, 8.438, 9.85], [2.141, 4.634, 5.897], [0.182, 6.115, 5.959], [6.079, 2.873, 10.107], [10.441, 2.784, 5.804], [6.279, 2.517, 5.94], [1.749, 6.162, 6.289], [7.219, 9.412, 6.819], [8.988, 1.961, 7.89], [3.601, -0.044, 11.731], [0.622, 10.029, 14.336], [2.459, 2.173, 5.239], [8.832, 9.543, 6.92], [6.378, 4.295, 12.206], [4.692, 8.238, 11.075], [8.476, 7.891, 10.737], [2.37, 8.15, 12.358], [9.32, 8.074, 6.523], [2.61, 7.685, 8.609], [4.846, 8.746, 6.28], [6.202, 2.205, 7.539], [6.778, 5.261, 6.741], [8.078, 8.225, 12.283], [9.443, 6.507, 6.895], [10.484, 1.225, 9.992], [6.727, 1.691, 12.332], [1.699, 2.822, 7.731], [9.465, 6.393, 8.526], [7.808, 2.2, 5.489], [1.208, 8.242, 11.23], [6.037, 6.15, 10.378], [3.26, 8.761, 6.056], [0.283, 6.91, 10.933], [5.09, 1.649, 5.224], [9.194, 1.832, 6.265], [2.921, 1.627, 9.829], [3.826, 8.936, 12.239], [9.324, 9.931, 8.418], [8.522, 5.379, 10.855], [3.969, 6.852, 8.922], [2.619, 8.9, 7.534], [6.53, 4.688, 8.24], [0.354, 9.59, 11.482], [5.791, 2.845, 11.692], [3.077, 2.262, 8.367], [6.088, 8.315, 7.186], [6.265, 6.781, 6.696], [9.368, 6.621, 10.159], [1.571, 1.498, 12.051], [3.602, 1.123, 5.709], [4.21, 2.522, 11.963], [8.343, 5.433, 6.396], [1.749, 6.509, 7.897], [7.398, 9.677, 12.246], [9.207, 8.181, 13.428], [5.746, 3.326, 8.617], [9.173, 0.892, 9.107], [5.181, 7.397, 9.838], [5.972, 8.356, 8.819], [3.092, 10.142, 5.206], [4.138, 3.494, 8.467], [4.577, 6.106, 13.791], [-0.071, 7.133, 22.004], [-0.022, 8.884, 23.959], [10.002, 7.717, 19.186], [1.343, 8.883, 22.484], [7.544, 8.942, 20.421], [9.709, 2.986, 19.01], [6.592, 1.876, 22.502], [1.38, 7.173, 19.519], [5.181, 0.131, 22.014], [6.053, 4.222, 16.862], [1.463, 6.098, 17.751], [9.184, 3.627, 23.594], [2.543, 8.608, 18.324], [8.036, 8.88, 24.024], [7.8, 3.705, 19.714], [1.097, 3.209, 17.522], [7.704, 3.626, 22.216], [3.57, 6.512, 19.711], [6.592, 5.377, 22.502], [2.779, 8.881, 24.018], [8.038, 5.38, 24.024], [1.343, 1.882, 22.481], [5.152, 2.358, 16.646], [8.333, 7.024, 19.87], [3.134, 9.643, 15.575], [9.962, 4.763, 16.114], [6.595, 8.878, 22.498], [1.446, 9.058, 20.419], [3.444, 0.936, 18.109], [5.222, 1.876, 23.975], [5.177, 3.626, 22.016], [1.342, 5.383, 22.484], [2.458, 7.133, 22.2], [9.026, 5.223, 20.046], [7.707, 7.128, 22.211], [9.182, 7.129, 23.594], [4.647, 4.736, 19.783], [5.724, -0.27, 16.136], [5.178, 7.122, 22.015], [8.037, 1.876, 24.028], [9.184, 0.13, 23.593], [5.223, 5.374, 23.975], [1.738, -0.062, 19.033], [-0.073, 3.631, 22.003], [5.434, 0.757, 17.787], [7.752, 0.128, 18.083], [6.543, 5.358, 20.384], [-0.021, 1.882, 23.96], [1.143, 3.525, 19.596], [1.522, 1.678, 20.251], [3.925, 3.63, 23.596], [5.222, 8.878, 23.965], [4.212, 7.545, 18.157], [10.343, 7.515, 15.897], [2.461, 0.13, 22.198], [9.373, 1.872, 16.39], [3.926, 7.129, 23.596], [5.463, 9.098, 18.299], [8.889, 9.639, 16.044], [8.546, 0.098, 20.254], [2.456, 3.635, 22.2], [-0.022, 5.38, 23.961], [3.04, 2.808, 16.97], [-0.068, 0.136, 22.002], [3.927, 0.129, 23.595], [3.124, 3.645, 18.943], [5.848, 3.268, 18.973], [7.709, 0.129, 22.208], [7.15, 8.782, 16.999], [2.78, 1.881, 24.011], [2.78, 5.383, 24.016], [0.862, 0.006, 17.016], [4.045, 7.346, 16.119], [1.312, 5.34, 20.397], [1.813, 5.903, 14.861], [6.674, 5.12, 15.277], [10.121, 0.167, 18.967], [9.352, 1.012, 12.342], [7.514, 7.232, 18.058], [9.702, 3.403, 17.218], [3.852, 4.448, 16.063], [5.193, 5.635, 18.01], [4.716, 8.994, 15.233], [4.716, 8.922, 13.526], [2.287, 1.824, 15.407], [1.817, 0.17, 15.501], [3.529, 5.92, 15.143], [7.504, 1.758, 20.398], [0.678, 6.013, 16.215], [6.213, 6.479, 14.342], [6.439, 7.959, 15.29], [9.989, 8.823, 14.859], [9.517, 0.381, 17.272], [7.922, 3.866, 17.597]]}, "run_times": ["melt and quench of 2 cells with the learned potential PET-MAD, 64 runs (167 atoms): 1,915 to 5,042 s each on 4 vCPUs (AMD EPYC, Intel Xeon).", "r²SCAN relaxation, 128 runs (167 atoms): 102 to 1,306 s each on 16 vCPUs (AMD EPYC, Intel Xeon).", "HSE06 single point, 4 runs (167 atoms): 376 to 426 s each on 16 vCPUs (AMD EPYC)."]}